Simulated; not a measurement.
{"formula": "PrSn3", "space_group": "Pm-3m", "property": "Mössbauer parameters", "of": {"nucleus": "119Sn"}, "method": {"name": "r²SCAN", "program": "our DFT code", "known_error": "In our tests its isomer shifts missed 27 measured ones by 0.12 mm/s on average, and its splittings were typically a quarter off, and too large for tin(II)."}, "notes": ["The parameters are for atoms at rest. Velocities are for the γ ray of 23.87 keV. The splitting has the sign of eQVzz, for the excited level's tabulated quadrupole moment Q of −132 mb (Stone, IAEA, INDC(NDS)-0833, 2021).", "The isomer shift is against CaSnO₃ or SnO₂, from the density at the nucleus by a straight line that is fitted to the measured shifts of 27 sites. How well it ranks similar crystals hasn't been tested. Any hyperfine field from the 4f moments of Pr is left out.", "Spin–orbit coupling is left out, which can move the gradients at and beside Sn. In our tests it moved some heavy elements' by next to nothing, and Bi's in Bi₂Se₃ by over half.", "The remaining notes are on the crystal's structure and ground state.", "Pr is calculated as trivalent, with its 4f electrons held in the core, so their moment and levels are left out. Its PAW file is pslibrary's, regenerated with an added f projector that was set by agreement with VASP.", "r²SCAN puts grey tin, the reference for Sn, about 0.1 eV per atom too far below white tin, the metal (against the real difference in Mehl et al., arXiv:2010.07168). So a metal's formation energy can be about 0.1 eV too high for each Sn atom, as our fit to measured intermetallics also finds, with a wide scatter. That changes its energy above the hull only where elemental Sn is a competing phase.", "The ground state's values with spin–orbit coupling are our DFT code's without it, plus the changes that VASP finds in r²SCAN, since our DFT code can't add it with our PAW files that hold 4f electrons in the core."], "structure": {"cell": {"a": 4.78}, "sites": [["Pr", "1a", 0, 0, 0], ["Sn", "3c", 0, 0.5, 0.5]], "relaxed_in": "r²SCAN", "starting_structure": "a measured one from the Crystallography Open Database"}, "values": {"sites": {"Sn": {"isomer_shift_mm_per_s": 2.5, "quadrupole_splitting_mm_per_s": -1.34, "Vzz_1e21_V_per_m2": 16.1, "asymmetry": 0, "Vzz_axis": "along ⟨100⟩"}}}, "ground_state": {"method": "r²SCAN", "program": "our DFT code", "energy_above_hull_meV_per_atom": 42, "magnetic_order_without_4f_moments": "none"}, "notes_on_the_results": {"notes": ["By Löwdin's projections, Sn's valence shell holds 1.55 s and 2.52 p electrons, of which the p orbital along the axis of Vzz holds 0.72 electrons, and the two across it 0.90 each on average. These counts move charge from anions to cations, so they compare only between sites with like neighbours, and to about 0.03 electron. In our tests an imbalance of under 0.2 electron followed the gradient poorly. In a few test crystals an s electron was worth about +3.6 mm/s of shift, and a p electron −0.4."]}, "run_times": {"this_property": ["Our DFT code, r²SCAN single point with electric field gradients, 2 runs (4 atoms): 10 s (3,456 k-points) and 22 s (9,826 k-points) on 4 vCPUs (AMD EPYC).", "Our DFT code, r²SCAN single point (4 atoms, 2,048 k-points): 9 s on 4 vCPUs (AMD EPYC).", "Together these used 2.7 vCPU-minutes."]}}